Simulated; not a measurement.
{"reaction": "[Ga(OtBu)3]2 → 2 Ga(OtBu)3", "what": "Splitting the dimer of tris(tert-butoxo)gallium, in the gas", "ligands": {"OtBu": "tert-butoxo"}, "about": "Each species is calculated as one uncharged molecule in vacuum, in its lowest form found, whatever its form in a real solid, liquid or vapour. Molecules are chosen to fill series, and some have never been made.", "series": ["Splitting the dimer of M(OtBu)3, in the gas", "Splitting the dimer of GaZ3, in the gas"], "method": {"program": "The DFT code, in Gaussian basis sets, with all electrons and scalar relativity (X2C).", "structures": "Shapes, conformers and spins were searched with the learned potential OrbMol-v2. The lowest few of each spin were then relaxed in PBE0-D3(BJ), which also gave the harmonic vibrations. That used x2c-TZVPPall on C and H, and the energies' basis on other atoms.", "energies": "Single points on those structures, each with a search for lower electronic states, in x2c-TZVPPall (quadruple zeta from K on) with added diffuse functions, and with no counterpoise correction. Open shells are unrestricted, and so is a singlet where that lowers it. Each species has the spin that is lowest in ωB97M-V, which is the main method. ωB97M(2) is a double hybrid.", "thermal_terms": "An ideal gas at 1 bar, of rigid rotors with PBE0-D3(BJ)'s unscaled harmonic vibrations. The entropy of modes under about 100 cm⁻¹ is damped by Grimme's formula. Only one conformer counts, so entropies and free energies of floppy molecules are rough. All the methods share these terms, and the spin–orbit shift.", "charges_and_bond_orders": "Intrinsic charges and spin populations come from the DFT code's own form of intrinsic atomic orbitals, and bond orders are Wiberg–Mayer indices in similar orbitals.", "spin_orbit_coupling": "Only degenerate radicals' first-order lowering is counted, from their PBE0 orbitals, or for a free atom from the DFT code's built-in PBE atom."}, "check_against_measurements": "This reaction counts as unchecked, as the check had too few cases like it. On 20 measured enthalpies of splitting dimers (halides of Li, Na, K, Al, Ga, In, Sn and Fe, and Al2Me6), ωB97M-V is off by a mean of 5 kJ/mol (3.1%), and passes the marks that were set beforehand.", "check_of_the_search": "Of 139 random reactions that were searched again, with 2.5 times the effort and other random starts, 0 of 263 species and 2 of 32 saddles came out over 4 kJ/mol lower. The largest fall in a barrier was 41 kJ/mol (13%). The reaction enthalpies moved by a mean of 0.1 kJ/mol (0.04%). That leaves out 1 whose repeat hadn't ended.", "products_less_reactants": {"enthalpy_at_298_K_kJ_per_mol": {"ωB97M-V": 211.8, "PBE0-D3(BJ)": 196.4, "r²SCAN-D4": 193.8, "ωB97M(2)": 196.2}, "agreement": "The 4 values agree on its sign. They span 18 kJ/mol, or 9% of ωB97M-V's.", "its_parts_kJ_per_mol": {"ωB97M-V electronic energy": 218.9, "spin–orbit shift": 0.0, "PBE0-D3(BJ) zero-point energy": -7.7, "heating to 298 K": 0.7}, "PBE0-D3(BJ)_entropy_at_298_K_J_per_mol_K": 223, "ωB97M-V_Gibbs_energy_at_1_bar_kJ_per_mol": {"298 K": 145, "500 K": 100, "700 K": 56}, "D3(BJ)_dispersion's_part_of_PBE0's_value_kJ_per_mol": 72.7}, "ceilings_on_the_rate": {"method": "A rough ceiling, as no path was searched: the equilibrium constant, times the rate at which the two products would rejoin if every collision of hard spheres 5 Å across did so, and at most kT/h. A barrier to rejoining, a change of spin or the need to line up makes the real rate lower, perhaps by powers of ten. It's the forward rate alone, in the high-pressure limit, so a small molecule at a reactor's pressure can be far slower, and a surface far faster. The rates aren't checked against measurements, and an error of 10 kJ/mol changes one 8-fold at 300 °C. The methods share their entropies, whose error can be tenfold too, and isn't in the spread.", "200 °C": {"log10_of_the_rate_per_s": {"ωB97M-V": -2.5, "PBE0-D3(BJ)": -0.8, "r²SCAN-D4": -0.5, "ωB97M(2)": -0.8}, "spread_across_methods_in_powers_of_ten": 2.0, "in_ωB97M-V": {"set_by": "the products' parting", "ΔH_kJ_per_mol": 209, "log10_of_the_prefactor_of_exp(−ΔH/RT)_per_s": 20.6}}, "300 °C": {"log10_of_the_rate_per_s": {"ωB97M-V": 1.5, "PBE0-D3(BJ)": 2.9, "r²SCAN-D4": 3.2, "ωB97M(2)": 2.9}, "spread_across_methods_in_powers_of_ten": 1.6, "in_ωB97M-V": {"set_by": "the products' parting", "ΔH_kJ_per_mol": 207, "log10_of_the_prefactor_of_exp(−ΔH/RT)_per_s": 20.4}}, "400 °C": {"log10_of_the_rate_per_s": {"ωB97M-V": 4.3, "PBE0-D3(BJ)": 5.5, "r²SCAN-D4": 5.7, "ωB97M(2)": 5.5}, "spread_across_methods_in_powers_of_ten": 1.4, "in_ωB97M-V": {"set_by": "the products' parting", "ΔH_kJ_per_mol": 206, "log10_of_the_prefactor_of_exp(−ΔH/RT)_per_s": 20.3}}}, "species": [{"species": "[Ga(OtBu)3]2", "name": "tris(tert-butoxo)gallium dimer", "formula": "C24H54Ga2O6", "spin": "singlet", "starts_relaxed": {"by the learned potential": 80, "by DFT, until clearly higher": 2}, "in_PBE0-D3(BJ)": {"bonds_to_the_centre": [{"ligand": "OtBu", "count": 2, "binds": "bridging", "distances_Å": {"Ga–O": [1.912, 1.926]}, "sum_of_those_bonds'_orders": 1.01, "ligand's_intrinsic_charge_e": -0.29}, {"ligand": "OtBu", "count": 4, "distances_Å": {"Ga–O": 1.785}, "bond_order": 0.8, "relaxed_force_constant_N_per_m": 343, "ligand's_intrinsic_charge_e": -0.43}], "angles_degrees": {"O–Ga–O": [80, 108, 109, 113, 118, 122]}, "distance_between_the_centres_Å": 2.932, "bond_order_between_the_centres": 0.03, "centre's_charge_e": {"intrinsic": 1.13, "Bader": 1.96}, "dipole_moment_D": 0.01, "highest_filled_level_eV": -7.19, "orbital_gap_eV": 6.86, "zero_point_energy_kJ_per_mol": 1990.2, "entropy_at_298_K_J_per_mol_K": 1019, "strongest_harmonic_infrared_bands_[cm⁻¹,km/mol]": [[1009, 292], [1020, 290], [1223, 339], [1233, 251], [3132, 400]], "atoms_Å": "Ga 0.000 0.000 0.000; C -3.026 -0.657 -0.942; C -2.288 -1.915 -0.525; C -1.775 -2.673 -1.736; C -3.181 -2.802 0.321; O -1.168 -1.503 0.293; H -3.336 -0.085 -0.066; H -3.912 -0.915 -1.523; H -2.389 -0.027 -1.567; H -1.165 -3.521 -1.423; H -2.612 -3.037 -2.334; H -1.170 -2.015 -2.357; H -2.636 -3.681 0.673; H -3.570 -2.259 1.182; H -4.027 -3.154 -0.271; C 0.697 3.273 0.161; C -0.678 2.731 0.534; C -1.240 3.504 1.719; C -1.621 2.839 -0.657; O -0.573 1.386 0.968; H 1.377 3.194 1.011; H 0.641 4.324 -0.133; H 1.110 2.710 -0.679; H -2.212 3.096 2.002; H -1.360 4.562 1.480; H -0.570 3.414 2.577; H -2.603 2.443 -0.395; H -1.742 3.879 -0.968; H -1.227 2.274 -1.505; C 1.866 -1.583 -2.184; C 1.343 -0.219 -2.610; C 0.691 -0.315 -3.984; C 2.482 0.793 -2.664; O 0.347 0.271 -1.727; H 1.061 -2.316 -2.122; H 2.605 -1.951 -2.899; H 2.342 -1.535 -1.204; H 0.278 0.654 -4.268; H 1.417 -0.619 -4.741; H -0.121 -1.043 -3.977; H 2.950 0.900 -1.685; H 3.249 0.485 -3.377; H 2.099 1.769 -2.968; Ga -0.037 -2.576 1.399; C 2.986 -1.917 2.347; C 2.249 -0.659 1.928; C 1.734 0.099 3.138; C 3.143 0.228 1.083; O 1.131 -1.072 1.108; H 3.299 -2.488 1.471; H 3.872 -1.658 2.929; H 2.349 -2.547 2.971; H 1.122 0.946 2.824; H 2.570 0.465 3.737; H 1.129 -0.559 3.759; H 2.598 1.106 0.730; H 3.533 -0.316 0.222; H 3.987 0.581 1.676; C 1.205 -6.073 -0.334; C 0.644 -5.306 0.855; C 1.588 -5.417 2.045; C -0.730 -5.850 1.228; O 0.537 -3.958 0.427; H 2.177 -5.663 -0.616; H 1.327 -7.132 -0.098; H 0.535 -5.980 -1.190; H 1.195 -4.855 2.895; H 1.711 -6.458 2.352; H 2.570 -5.019 1.783; H -1.144 -5.291 2.070; H -0.673 -6.902 1.517; H -1.411 -5.768 0.378; C -0.723 -2.275 5.385; C -1.377 -2.368 4.012; C -2.515 -3.380 4.064; C -1.902 -1.002 3.590; O -0.383 -2.854 3.125; H -0.309 -3.245 5.665; H -1.447 -1.973 6.143; H 0.089 -1.546 5.378; H -2.986 -3.484 3.086; H -3.281 -3.075 4.780; H -2.131 -4.357 4.364; H -1.099 -0.268 3.531; H -2.642 -0.638 4.307; H -2.378 -1.048 2.610"}}, {"species": "Ga(OtBu)3", "name": "tris(tert-butoxo)gallium", "formula": "C12H27GaO3", "spin": "singlet", "starts_relaxed": {"by the learned potential": 48, "by DFT, until clearly higher": 1}, "in_PBE0-D3(BJ)": {"bonds_to_the_centre": [{"ligand": "OtBu", "count": 3, "distances_Å": {"Ga–O": 1.768}, "bond_order": 0.86, "relaxed_force_constant_N_per_m": 371, "ligand's_intrinsic_charge_e": -0.39}], "angles_degrees": {"O–Ga–O": [120]}, "centre's_charge_e": {"intrinsic": 1.17, "Bader": 1.86}, "dipole_moment_D": 0.02, "highest_filled_level_eV": -7.66, "orbital_gap_eV": 7.11, "zero_point_energy_kJ_per_mol": 991.3, "entropy_at_298_K_J_per_mol_K": 621, "strongest_harmonic_infrared_bands_[cm⁻¹,km/mol]": [[994, 539], [1217, 428], [1390, 130], [3124, 116], [3135, 246]], "atoms_Å": "Ga 0.000 0.000 0.000; C 1.385 2.645 -1.368; C 1.272 1.339 -2.142; C 0.012 1.332 -2.997; C 2.503 1.123 -3.006; O 1.245 0.238 -1.232; H 2.273 2.629 -0.734; H 0.503 2.796 -0.740; H 1.464 3.497 -2.047; H -0.079 0.380 -3.522; H 0.039 2.132 -3.739; H -0.874 1.480 -2.374; H 2.609 1.924 -3.741; H 3.400 1.101 -2.385; H 2.429 0.172 -3.536; C -1.796 1.069 2.535; C -2.369 1.060 1.125; C -3.250 2.279 0.900; C -3.155 -0.219 0.875; O -1.312 1.173 0.171; H -2.593 1.041 3.281; H -1.208 1.974 2.695; H -1.156 0.197 2.693; H -2.673 3.193 1.053; H -4.095 2.281 1.591; H -3.634 2.282 -0.121; H -4.005 -0.296 1.556; H -2.520 -1.095 1.028; H -3.534 -0.231 -0.149; C 0.732 -3.416 2.089; C 1.083 -2.414 1.000; C 1.063 -3.084 -0.367; C 2.444 -1.789 1.269; O 0.068 -1.412 1.063; H 1.460 -4.229 2.118; H 0.720 -2.924 3.063; H -0.257 -3.840 1.906; H 0.073 -3.501 -0.565; H 1.793 -3.894 -0.416; H 1.307 -2.361 -1.150; H 3.228 -2.549 1.283; H 2.692 -1.063 0.491; H 2.439 -1.284 2.237"}}], "notes_on_the_results": {"remarks": ["The dimer is bridged by 2 OtBu."]}, "run_times": ["search over shapes, conformers and spins, with the learned potential OrbMol-v2, 2 runs (43 to 86 atoms): 667 to 3,515 s each on 4 vCPUs (AMD EPYC).", "PBE0-D3(BJ) relaxations and vibrations, in the DFT code (86 atoms): 133 s on one H200.", "single points in four functionals, with PBE0's charges and bond orders, in the DFT code (86 atoms): 79 s on one H200.", "PBE0-D3(BJ) relaxations and vibrations, in the DFT code (43 atoms): 432 s on 16 vCPUs (AMD EPYC).", "single points in four functionals, with PBE0's charges and bond orders, in the DFT code (43 atoms): 299 s on 16 vCPUs (AMD EPYC)."]}